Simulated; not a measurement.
{"reaction": "[Zn(C₂H₃N₃)(H₂O)₅]²⁺ + C₂H₃N₃ ⇌ [Zn(C₂H₃N₃)₂(H₂O)₄]²⁺ + H₂O", "what": "Binding of C₂H₃N₃, to give Zn(II) with 2 × 1,2,4-triazole, at a net charge of +2", "ligand": {"name": "1,2,4-triazole", "as_a_neutral_molecule": "C₂H₃N₃", "SMILES_without_its_movable_protons,_and_with_its_donors_numbered": "c1[n:3]c[n-:1][n:2]1"}, "about": "An equilibrium in water at 25 °C and infinite dilution, of the sort that decides what wet etches, cleans and polishes dissolve and keep in solution. A complex here has one central atom, and is given in its lowest form found, with whatever number of bound waters that has. Ions and ligands are crossed to fill series, so many of these species would really precipitate, polymerise or react further, or form too slowly to be seen, and none of that is considered.", "series": ["Binding of C₂H₃N₃, to give M(II) with 2 × 1,2,4-triazole, at a net charge of +2", "Binding of L, with a charge of 0, to give Zn(II) with 2 × L, at a net charge of +2", "Binding of C₂H₃N₃, to give Zn(II) with n × 1,2,4-triazole, at a net charge of +2"], "method": {"solvent": "There are two models of the water, both inside a continuum. The fuller one gives each solute 12 explicit outer waters, beyond any that are bound to its centre. The other has no outer waters. The continuum has no hydrogen bonds, and hydrates small or highly charged ions too weakly, so without outer waters a reaction that neutralises charge is often too favourable by many powers of ten.", "structures": "The learned potential OrbMol-v2, with a cheap continuum and corrections from DFT, searched the number of bound waters, the donors, the protons' places, the shape and the conformation. The lowest forms were then relaxed in B3LYP-D4 by PySCF, in C-PCM water with SMD's radii, with def2-SVP on H to F, def2-TZVP on heavier atoms (less the main groups' f functions), and diffuse functions on N, chalcogens and halogens. They were ranked by their free energy in ωB97M-V, the main method, less 8 kJ/mol for each bound water, which is our estimate of its gain from outer waters. The lowest was given outer waters, as were any close second and any likely form with one or two more bound waters, which may last only among outer ones. The lowest of those was then taken, by that method and the potential's vibrations, or by DFT's own where those were in doubt. It's used in every method. The model with no outer waters uses the form from which that cluster was begun, which needn't be its own lowest. Except under its clusters, a species is described below as it is with no outer waters.", "outer_waters": "The learned potential searched about 250 arrangements of the outer waters on that form, and B3LYP-D4 relaxed the whole of the likeliest cluster in which the solute keeps its protons and ligands. Its vibrations are from one-sided differences of DFT's forces, less the potential's estimate of their anharmonic error. A solute X has the chemical potential of X(H₂O)₁₂, less that of (H₂O)₁₂ at a twelfth of the liquid's concentration. One minimum so stands for the liquid's many arrangements. Bound waters may come off as it relaxes, which leaves more than 12 outer ones, and those further ones are subtracted at water's own chemical potential. The solute's conformation isn't searched again among the waters, so it may keep an inner hydrogen bond that they would really open. A free ligand, or an ion with only water's ligands, usually has the mean of two or three independent searches. Any CCSD(T) value with outer waters is ωB97M-V's, plus what CCSD(T) changes in the reaction without them, in which each proton is for this counted as H₃O⁺ less H₂O. There is none if a species has another form among the waters.", "free_energies": "All methods share the terms for nuclear motion: a rigid rotor with B3LYP-D4's unscaled harmonic vibrations, from differences of its forces, with Grimme's free-rotor entropy for modes under about 100 cm⁻¹. Small imaginary wavenumbers, which waters' nearly free turns often give, count as real. The terms include the spin's multiplicity and the symmetry number, which for a complex and its clusters is that of its donors on the nearest ideal polyhedron, halved if it's chiral and its ligand isn't. A linear complex has the whole molecule's, if that is larger. Other forms, conformers and orbital degeneracy aren't counted. Solutes are at 1 mol/L, and water is the pure liquid.", "energies": "Final energies are single points by PySCF, in the def2-TZVPD basis with density fitting, in SMD's continuum of water at 25 °C, with SMD18's radii for Br and I and at least 2 Å for each metal. Elements past Kr have def2's scalar-relativistic core potentials, and there is no other relativity, no spin–orbit coupling and no counterpoise correction. The second continuum is C-PCM, with 1.2 times the van der Waals radii (1.32 Å for H, and at least 2.4 Å for metals) and no surface tensions. The values in a vacuum are on the same structures. There most ions with two or more negative charges don't bind their last electrons, which only the basis holds in. ωB97M-V was repeated in def2-QZVPPD, as a check of the basis. Psi4 repeated ωB97M-V as a second code, with PCMSolver's IEF-PCM on the same spheres, in the median of five tilings. It began from PySCF's orbitals in a small basis, and took from PySCF SMD's surface tensions and any core potentials' integrals.", "water": "With outer waters, a water molecule's chemical potential is the step from (H₂O)₁₂ to (H₂O)₁₃, by the means of about 16 searches of each. Without them, it's that of one molecule in the continuum, at 55.34 mol/L.", "properties": "Charges, spins and Wiberg's bond orders are of ωB97M-V's orbitals in SMD, in intrinsic atomic orbitals that are built on the free atoms' Hartree–Fock orbitals. The frontier levels are that calculation's too, where the lowest empty one is often a diffuse state, and the dipole is about the centre of mass.", "tests": "Of 464 species that were searched again with twice the starts, 13 came out over 14 kJ/mol lower with outer waters, which is 2.5 powers of ten in a constant, and 13 as much higher. The largest fall was 25 kJ/mol. Of 925 searches of outer waters on ions that had several, 1 ended over 25 kJ/mol above their middle one, or the lower of two. Such a stray is left out, but wouldn't be noticed in a complex with a ligand, which nearly always has only one. In 189 reactions with no outer waters, ωB97M-V/def2-QZVPPD was 2.9 kJ/mol from the main method on average (4.2% of their free energies' mean size). In 189 reactions with no outer waters, ωB97M-V by Psi4 was 0.9 kJ/mol from the main method on average (1.3% of their free energies' mean size).", "runs": "The runs below include those on rival forms, whose warnings needn't apply to the forms that are used."}, "results": [{"model": "with 12 outer waters", "equation": "[Zn(C₂H₃N₃)(H₂O)₅]²⁺ + C₂H₃N₃ ⇌ [Zn(C₂H₃N₃)₂(H₂O)₄]²⁺ + H₂O", "known_error": "Against 553 binding constants that were measured, or follow from measured constants, ωB97M-V's values with 12 outer waters were 2.5 powers of ten off on average (50% of their mean size), with a mean error of +1.8. The other methods' average misses were: PBE0-D3(BJ) 3.3, r²SCAN-D4 2.9, CCSD(T) 2.5 (on 131). Between like-charged cases that differ only in the ion or the ligand, the 2741 changes were off by 67% of their measured mean size, and 92% of the 1754 of a power of ten or more had the right sign. Within one oxidation state, the 2708 changes were off by 67% of their measured mean size, and 92% of the 1736 of a power of ten or more had the right sign. The check of ωB97M-V, whose marks were 2 powers of ten, 50% and 85%, was missed. For the 270 with a ligand that we class, like this one, as binding by one donor, the mean error was +0.3, with a standard deviation of 1.9. For the 78 with this case's charges, the mean error was +2.4, with a standard deviation of 1.8. For the 45 with this ion, the mean error was +2.7, with a standard deviation of 2.1. Too few have this ligand to give an error for those.", "scatter": "Independent searches of one solute's outer waters scatter by about 6 kJ/mol, which here is a standard deviation of about 1.5 in the value.", "log₁₀ K of binding": {"ωB97M-V": -0.1, "PBE0-D3(BJ)": 0.8, "r²SCAN-D4": 0.8}, "agreement": "The 3 methods differ in sign, and span 0.9. They share the structures and the model of the water, whose errors aren't in that spread."}, {"model": "with no outer waters", "equation": "[Zn(C₂H₃N₃)(H₂O)₅]²⁺ + C₂H₃N₃ ⇌ [Zn(C₂H₃N₃)₂(H₂O)₄]²⁺ + H₂O", "known_error": "Against 553 binding constants that were measured, or follow from measured constants, ωB97M-V's values with no outer waters were 9.3 powers of ten off on average (185% of their mean size), with a mean error of +9.3. The other methods' average misses were: PBE0-D3(BJ) 10.0, r²SCAN-D4 10.1, LC-ωPBE-D3(BJ) 10.4, CCSD(T) 9.1 (on 188). Between like-charged cases that differ only in the ion or the ligand, the 2741 changes were off by 121% of their measured mean size, and 93% of the 1754 of a power of ten or more had the right sign. Within one oxidation state, the 2708 changes were off by 120% of their measured mean size, and 93% of the 1736 of a power of ten or more had the right sign. The check of ωB97M-V, whose marks were 2 powers of ten, 50% and 85%, was missed. For the 270 with a ligand that we class, like this one, as binding by one donor, the mean error was +6.9, with a standard deviation of 5.1. For the 78 with this case's charges, the mean error was +4.3, with a standard deviation of 3.5. For the 45 with this ion, the mean error was +8.0, with a standard deviation of 5.3. Too few have this ligand to give an error for those.", "log₁₀ K of binding": {"ωB97M-V": -1.3, "PBE0-D3(BJ)": -0.8, "r²SCAN-D4": -1.1, "LC-ωPBE-D3(BJ)": -0.5}, "agreement": "The 4 methods agree in sign, and span 0.8, or 62% of ωB97M-V's value. They share the structures and the model of the water, whose errors aren't in that spread.", "in_another_continuum": {"ωB97M-V in C-PCM": 1.0}, "repeats": {"ωB97M-V": -1.34, "ωB97M-V/def2-QZVPPD": -1.65, "ωB97M-V by Psi4": -1.32}}], "free_energy's_parts_kJ_per_mol": {"ωB97M-V energy in a vacuum": -167.1, "ωB97M-V SMD solvation": 146.3, "B3LYP-D4 nuclear motion, with spin and symmetry": 28.5, "total with no outer waters": 7.7, "ωB97M-V change to the model with outer waters": -7.2, "total with 12 outer waters": 0.4}, "species": [{"species": "[Zn(C₂H₃N₃)(H₂O)₅]²⁺", "spin": "singlet", "coordination_number": 6, "shape": "octahedral", "opposite_each_other": ["H₂O and H₂O", "H₂O and H₂O", "H₂O and ring N (like atom 3) of C₂H₃N₃"], "bonds_to_the_centre": [{"donor": "ring N (like atom 3) of C₂H₃N₃", "B3LYP-D4_lengths_Å": [2.074], "ωB97M-V_bond_orders": [0.17]}, {"donor": "H₂O", "B3LYP-D4_lengths_Å": [2.146, 2.149, 2.151, 2.152, 2.154], "ωB97M-V_bond_orders": [0.1, 0.1, 0.11, 0.1, 0.1]}], "ωB97M-V_charges_e": {"Zn": 1.56, "C₂H₃N₃": 0.1, "H₂O, on average": 0.07}, "the_ligands'_movable_protons_are_on": {"ring N (like atom 1)": 1}, "most_positive_proton": {"on": "O", "ωB97M-V_charge_e": 0.434, "B3LYP-D4_bond_length_Å": 0.971}, "ωB97M-V_levels_eV": {"highest filled": -10.613, "lowest empty": 0.319}, "ωB97M-V_dipole_D": 10.75, "ωB97M-V_SMD_solvation_energy_kJ_per_mol": -862.8, "B3LYP-D4_zero_point_energy_kJ_per_mol": 480.3, "symmetry_number": 4, "searched": {"relaxations by the learned potential": 528, "constitutions ranked by DFT": 45, "forms that DFT began to relax": 10}, "other_forms": [{"form": "[Zn(C₂H₃N₃)(H₂O)₅]²⁺", "spin": "singlet", "shape": "octahedral", "donors": {"ring N (like atom 1) of C₂H₃N₃": 1, "H₂O": 5}, "the_ligands'_movable_protons_are_on": {"ring N (like atom 3)": 1}, "free_energy_above_it_with_no_outer_waters_kJ_per_mol": {"ωB97M-V": 8.3, "PBE0-D3(BJ)": 7.5, "r²SCAN-D4": 6.7, "LC-ωPBE-D3(BJ)": 8.5}}, {"form": "[Zn(C₂H₃N₃)(H₂O)₄]²⁺", "spin": "singlet", "shape": "trigonal bipyramidal", "donors": {"ring N (like atom 1) of C₂H₃N₃": 1, "H₂O": 4}, "the_ligands'_movable_protons_are_on": {"ring N (like atom 3)": 1}, "free_energy_above_it_with_no_outer_waters_kJ_per_mol": {"ωB97M-V": 13.0, "PBE0-D3(BJ)": 9.2, "r²SCAN-D4": 14.1, "LC-ωPBE-D3(BJ)": 7.4}}], "forms_compared_with_outer_waters": {"about": "Each is from its own search, and as DFT left it. Their free energies are by ωB97M-V and the learned potential's vibrations, and are unsure by about 10 kJ/mol. ", "forms": [{"form": "[Zn(C₂H₃N₃)(H₂O)₅]²⁺", "spin": "singlet", "shape": "octahedral", "donors": {"ring N (like atom 3) of C₂H₃N₃": 1, "H₂O": 5}, "the_ligands'_movable_protons_are_on": {"ring N (like atom 1)": 1}, "free_energy_kJ_per_mol": 0}, {"form": "[Zn(C₂H₃N₃)(H₂O)₅]²⁺", "spin": "singlet", "shape": "octahedral", "donors": {"ring N (like atom 1) of C₂H₃N₃": 1, "H₂O": 5}, "the_ligands'_movable_protons_are_on": {"ring N (like atom 3)": 1}, "free_energy_kJ_per_mol": 10}]}, "its_clusters_with_outer_waters": [{"hydrogen_bonds_given_to_the_outer_waters": 11, "hydrogen_bonds_taken_from_them": 3, "ωB97M-V_charge_on_them_e": 0.55, "B3LYP-D4_bonds_to_the_centre_Å": {"ring N (like atom 3) of C₂H₃N₃": [2.105], "H₂O": [2.119, 2.142, 2.152, 2.188, 2.19]}, "ωB97M-V_chemical_potential_less_that_with_no_outer_waters_kJ_per_mol": -18.2}]}, {"species": "C₂H₃N₃", "spin": "singlet", "the_ligands'_movable_protons_are_on": {"ring N (like atom 1)": 1}, "most_positive_proton": {"on": "N", "ωB97M-V_charge_e": 0.378, "B3LYP-D4_bond_length_Å": 1.02}, "ωB97M-V_most_negative_donor's_charge_e": -0.51, "ωB97M-V_levels_eV": {"highest filled": -10.079, "lowest empty": 1.347}, "ωB97M-V_dipole_D": 4.02, "ωB97M-V_SMD_solvation_energy_kJ_per_mol": -46.5, "B3LYP-D4_zero_point_energy_kJ_per_mol": 157.5, "symmetry_number": 1, "searched": {"relaxations by the learned potential": 132, "constitutions ranked by DFT": 2, "forms that DFT began to relax": 2}, "its_clusters_with_outer_waters": [{"hydrogen_bonds_given_to_the_outer_waters": 1, "hydrogen_bonds_taken_from_them": 3, "ωB97M-V_charge_on_them_e": -0.1, "ωB97M-V_chemical_potential_less_that_with_no_outer_waters_kJ_per_mol": 20.5}, {"hydrogen_bonds_given_to_the_outer_waters": 1, "hydrogen_bonds_taken_from_them": 3, "ωB97M-V_charge_on_them_e": -0.1, "ωB97M-V_chemical_potential_less_that_with_no_outer_waters_kJ_per_mol": 21.4}, {"hydrogen_bonds_given_to_the_outer_waters": 1, "hydrogen_bonds_taken_from_them": 2, "ωB97M-V_charge_on_them_e": -0.1, "ωB97M-V_chemical_potential_less_that_with_no_outer_waters_kJ_per_mol": 20.8}]}, {"species": "[Zn(C₂H₃N₃)₂(H₂O)₄]²⁺", "spin": "singlet", "coordination_number": 6, "shape": "octahedral", "opposite_each_other": ["H₂O and H₂O", "H₂O and ring N (like atom 1) of C₂H₃N₃", "H₂O and ring N (like atom 1) of C₂H₃N₃"], "bonds_to_the_centre": [{"donor": "ring N (like atom 1) of C₂H₃N₃", "B3LYP-D4_lengths_Å": [2.107, 2.11], "ωB97M-V_bond_orders": [0.15, 0.15]}, {"donor": "H₂O", "B3LYP-D4_lengths_Å": [2.167, 2.169, 2.17, 2.171], "ωB97M-V_bond_orders": [0.1, 0.1, 0.1, 0.1]}], "ωB97M-V_charges_e": {"Zn": 1.55, "C₂H₃N₃, on average": 0.15, "H₂O, on average": 0.04}, "the_ligands'_movable_protons_are_on": {"ring N (like atom 3)": 2}, "most_positive_proton": {"on": "O", "ωB97M-V_charge_e": 0.432, "B3LYP-D4_bond_length_Å": 0.971}, "ωB97M-V_levels_eV": {"highest filled": -10.593, "lowest empty": 0.425}, "ωB97M-V_dipole_D": 1.51, "ωB97M-V_SMD_solvation_energy_kJ_per_mol": -732.2, "B3LYP-D4_zero_point_energy_kJ_per_mol": 581.9, "symmetry_number": 2, "searched": {"relaxations by the learned potential": 264, "constitutions ranked by DFT": 32, "forms that DFT began to relax": 9}, "other_forms": [{"form": "[Zn(C₂H₃N₃)₂(H₂O)₃]²⁺", "spin": "singlet", "shape": "trigonal bipyramidal", "donors": {"ring N (like atom 1) of C₂H₃N₃": 2, "H₂O": 3}, "the_ligands'_movable_protons_are_on": {"ring N (like atom 3)": 2}, "free_energy_above_it_with_no_outer_waters_kJ_per_mol": {"ωB97M-V": -1.5, "PBE0-D3(BJ)": -4.7, "r²SCAN-D4": 0.9, "LC-ωPBE-D3(BJ)": -8.1}}, {"form": "[Zn(C₂H₃N₃)₂(H₂O)₂]²⁺", "spin": "singlet", "shape": "tetrahedral", "donors": {"ring N (like atom 3) of C₂H₃N₃": 2, "H₂O": 2}, "the_ligands'_movable_protons_are_on": {"ring N (like atom 1)": 2}, "free_energy_above_it_with_no_outer_waters_kJ_per_mol": {"ωB97M-V": -1.2, "PBE0-D3(BJ)": -8.4, "r²SCAN-D4": 5.8, "LC-ωPBE-D3(BJ)": -17.2}}], "B3LYP-D4_harmonic_wavenumbers_cm⁻¹": "22 28 41 44 57 71 83 101 113 116 130 133 148 152 174 183 185 192 208 258 259 283 309 326 346 402 422 512 523 527 551 628 630 695 697 701 703 768 786 876 880 900 904 980 980 988 990 1072 1074 1122 1123 1149 1149 1227 1227 1346 1346 1439 1441 1544 1546 1566 1568 1579 1582 1582 1583 3283 3284 3292 3293 3470 3474 3576 3577 3748 3753 3801 3803 3825 3829", "B3LYP-D4_atoms_Å": "Zn 0.000 0.000 0.000; C -1.002 -0.881 3.931; N -1.505 -2.039 3.423; C -1.314 -1.981 2.085; N -0.724 -0.842 1.794; N -0.524 -0.144 2.957; H -1.005 -0.626 4.989; H -1.605 -2.756 1.379; C 3.147 -2.650 -0.525; N 3.843 -1.805 0.282; C 3.002 -0.791 0.588; N 1.849 -1.010 -0.006; N 1.935 -2.184 -0.710; H 3.554 -3.569 -0.943; H 3.250 0.057 1.222; O 0.728 1.608 1.262; O -1.886 1.004 -0.381; O 0.611 1.172 -1.722; O -0.715 -1.656 -1.201; H -1.943 -2.799 3.945; H 4.809 -1.912 0.595; H 0.369 1.344 2.140; H 0.348 2.478 1.067; H -1.860 1.962 -0.225; H -2.615 0.678 0.172; H 1.396 0.834 -2.183; H -0.065 1.275 -2.411; H -1.018 -1.412 -2.090; H 0.113 -2.174 -1.330", "forms_compared_with_outer_waters": {"about": "Each is from its own search, and as DFT left it. Their free energies are by ωB97M-V and the learned potential's vibrations, and are unsure by about 10 kJ/mol. ", "forms": [{"form": "[Zn(C₂H₃N₃)₂(H₂O)₄]²⁺", "spin": "singlet", "shape": "octahedral", "donors": {"ring N (like atom 1) of C₂H₃N₃": 2, "H₂O": 4}, "the_ligands'_movable_protons_are_on": {"ring N (like atom 3)": 2}, "free_energy_kJ_per_mol": 0}, {"form": "[Zn(C₂H₃N₃)₂(H₂O)₃]²⁺", "spin": "singlet", "shape": "trigonal bipyramidal", "donors": {"ring N (like atom 1) of C₂H₃N₃": 2, "H₂O": 3}, "the_ligands'_movable_protons_are_on": {"ring N (like atom 3)": 2}, "free_energy_kJ_per_mol": 13}]}, "its_clusters_with_outer_waters": [{"hydrogen_bonds_given_to_the_outer_waters": 7, "hydrogen_bonds_taken_from_them": 3, "ωB97M-V_charge_on_them_e": 0.39, "B3LYP-D4_bonds_to_the_centre_Å": {"ring N (like atom 1) of C₂H₃N₃": [2.145, 2.151], "H₂O": [2.102, 2.153, 2.154, 2.177]}, "ωB97M-V_chemical_potential_less_that_with_no_outer_waters_kJ_per_mol": -13.6}], "the_first_cluster's_B3LYP-D4_atoms_Å": "Zn 0.000 0.000 0.000; C -1.376 -0.990 3.838; N -1.668 -2.191 3.280; C -1.384 -2.064 1.963; N -0.944 -0.847 1.730; N -0.935 -0.160 2.917; H -1.501 -0.760 4.895; H -1.500 -2.854 1.224; C 2.887 -3.042 -0.104; N 3.450 -2.386 0.946; C 2.669 -1.304 1.177; N 1.682 -1.303 0.310; N 1.814 -2.400 -0.503; H 3.283 -3.961 -0.533; H 2.844 -0.564 1.954; O 0.787 1.496 1.373; O -1.746 1.207 -0.365; O 1.018 0.878 -1.615; O -0.738 -1.583 -1.259; H -2.038 -3.040 3.766; H 4.292 -2.653 1.457; H 0.338 1.274 2.213; H 0.475 2.412 1.123; H -1.560 2.026 -0.889; H -2.120 1.535 0.499; H 1.512 1.729 -1.629; H 0.696 0.749 -2.545; H -1.125 -1.367 -2.142; H 0.046 -2.150 -1.405; O -1.321 3.559 -1.662; H -2.115 4.093 -1.806; H -0.805 3.588 -2.509; O 3.448 2.257 1.568; H 2.533 1.889 1.579; H 3.702 2.333 2.500; O 2.416 3.208 -2.099; H 2.598 3.779 -1.311; H 3.284 2.987 -2.469; O 2.776 4.532 0.242; H 3.138 3.795 0.800; H 3.333 5.308 0.403; O -3.856 0.348 -1.906; H -4.394 -0.302 -1.430; H -3.152 0.621 -1.268; O 0.309 3.489 -3.818; H 0.358 4.244 -4.423; H 1.143 3.503 -3.287; O 0.112 3.976 0.638; H 1.004 4.356 0.472; H -0.347 3.919 -0.234; O -2.648 -4.405 4.638; H -3.529 -4.690 4.345; H -2.096 -5.199 4.556; O -2.037 -0.800 -3.544; H -2.413 -1.454 -4.152; H -2.803 -0.412 -3.044; O 0.179 0.704 -4.177; H 0.042 1.671 -4.244; H -0.705 0.288 -4.066; O -2.693 1.999 2.035; H -2.091 1.435 2.558; H -2.416 2.926 2.236; O -1.835 4.592 2.432; H -1.469 4.758 3.314; H -1.051 4.489 1.839"}], "run_times": ["a search by a learned potential (OrbMol-v2, with a cheap continuum), with single points by B3LYP-D4 in C-PCM water in PySCF, 3 runs (3 to 24 atoms): 18 to 644 s each on 8 vCPUs (AMD EPYC).", "relaxation of the likeliest forms by B3LYP-D4 in C-PCM water, in PySCF, 2 runs (24 atoms): 118 to 741 s each on 8 vCPUs (AMD EPYC).", "a search by a learned potential (OrbMol-v2, with a cheap continuum), with single points and forces by B3LYP-D4 in C-PCM water in PySCF, 2 runs (24 atoms): 469 to 517 s each on 8 vCPUs (AMD EPYC).", "relaxation of the likeliest forms by B3LYP-D4 in C-PCM water, in PySCF, 2 runs (3 to 8 atoms): 17 to 44 s each on 4 vCPUs (AMD EPYC).", "vibrations by B3LYP-D4 in C-PCM water, in PySCF, 2 runs (3 to 8 atoms): 5 to 62 s each on 4 vCPUs (AMD EPYC).", "def2-TZVPD single points in PySCF, in four functionals in SMD water, and in ωB97M-V also in C-PCM and a vacuum, 7 runs (3 to 24 atoms): 11 to 911 s each on 4 vCPUs (AMD EPYC).", "vibrations by B3LYP-D4 in C-PCM water, in PySCF, 6 runs (21 to 29 atoms): 413 to 1,275 s each on 16 vCPUs (AMD EPYC).", "a search of outer waters by a learned potential (OrbMol-v2, with a cheap continuum), 7 runs (44 to 65 atoms): 694 to 2,033 s each on 32 vCPUs (AMD EPYC, Intel Xeon).", "relaxation with outer waters by B3LYP-D4 in C-PCM water, in PySCF, 5 runs (44 to 60 atoms): 395 to 1,723 s each on 16 vCPUs (AMD EPYC, Intel Xeon).", "def2-TZVPD single points in PySCF, in three functionals in SMD water, 4 runs (60 to 65 atoms): 760 to 2,002 s each on 32 vCPUs (AMD EPYC, Intel Xeon).", "vibrations with outer waters by B3LYP-D4 in C-PCM water, in PySCF, 10 runs (44 to 65 atoms): 1,163 to 3,504 s each on 32 vCPUs (AMD EPYC, Intel Xeon).", "def2-TZVPD single points in PySCF, in three functionals in SMD water, 3 runs (44 atoms): 509 to 604 s each on 16 vCPUs (AMD EPYC).", "a search by a learned potential (OrbMol-v2, with a cheap continuum), with single points and forces by B3LYP-D4 in C-PCM water in PySCF (29 atoms): 1,008 s on 16 vCPUs (AMD EPYC).", "relaxation of the likeliest forms by B3LYP-D4 in C-PCM water, in PySCF (29 atoms): 912 s on 16 vCPUs (AMD EPYC).", "def2-TZVPD single points in PySCF, in four functionals in SMD water, and in ωB97M-V also in C-PCM and a vacuum, 3 runs (26 to 29 atoms): 534 to 881 s each on 8 vCPUs (AMD EPYC).", "relaxation with outer waters by B3LYP-D4 in C-PCM water, in PySCF, 2 runs (62 to 65 atoms): 1,013 to 1,564 s each on 32 vCPUs (AMD EPYC).", "ωB97M-V/def2-QZVPPD single point in SMD water, in PySCF (24 atoms): 163 s on 16 vCPUs (AMD EPYC).", "ωB97M-V/def2-QZVPPD single point in SMD water, in PySCF, 2 runs (3 to 8 atoms): 8 to 31 s each on 4 vCPUs (AMD EPYC).", "ωB97M-V/def2-QZVPPD single point in SMD water, in PySCF (29 atoms): 251 s on 32 vCPUs (AMD EPYC)."]}